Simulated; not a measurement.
{"series": "Guests put into the same voids of amorphous W₅₀Si₂₀N₃₀, in which only the guest changes", "guest": "Rh", "host": "amorphous W₅₀Si₂₀N₃₀", "what": "One extra Rh atom, put in turn into each cell's roomiest void and the roomiest that lies 4.5 Å or more from that, and the lowest way that was found out of the place in which it comes to rest. That can be the site of a host atom, which it has pushed away. These are single hops, often uphill or with neighbours moving too, and not a path across the film.", "method": "Plane-wave PAW DFT in our DFT code, in neutral cells at the host's own lattice, with a Gaussian smearing of 0.1 eV and no vibrational terms. r²SCAN relaxed the atoms to about 0.025 eV/Å, and ran climbing-image elastic bands to 0.06, at the one k-point (¼, ¼, ¼) and without the program's default test that a top has only one unstable direction. Its energies are single points with a search for lower electronic states, on a shifted 2×2×2 mesh, with a smooth cutoff centred on 510 eV, and are extrapolated to no smearing. PBEsol and RPBE have the same structures, scaled to the host's volume in that functional, with no relaxation or search of their own, so a very low barrier can come out negative. They start from r²SCAN's state, or for a foreign guest from V to Ni afresh, with a moment on it.", "search": "The learned potential PET-MAD-S 1.6 let the guest fall, up to six times, to any lower state that it found within 2 Å or behind a barrier under 0.3 eV. It then pulled it in up to 16 directions until it rested in a well 2 Å or more away, and relaxed up to six of those paths. r²SCAN ran up to four of the lowest. From r²SCAN's start, another learned potential then made bands to up to 32 points around the guest, and r²SCAN ran up to three of the lowest. Where r²SCAN met a lower start, both searches proposed again from there, for up to six rounds in all. r²SCAN's lowest band from the last start that moves the guest 1.8 Å or more is given, with any that ends in a well preferred. In 2 of the voids a like guest's result pointed to a much lower path or site, so its path, or its whole structure with this guest in its place, was tried too, with more rounds from any lower start. ", "definitions": "The solution energy is the cell's with the guest, less the host's and that of an atom of the guest's element. Where the host relaxed to a lower state once the guest was taken out, that state is the reference (host_settled_by_eV). The barrier is the path's top over its start, and the top over the element is the sum of those two. Any settling of the glass along the path counts in its top and end. An element's reference is its crystal, relaxed in each functional: face-centred cubic Rh. A rate is (kT/h) exp(−barrier/kT), with that prefactor assumed, for a guest that is already at the start. It ignores the hop back, and so is no rate of diffusion. Neighbours lie within 0.45 Å of the sum of the two covalent radii. Charges and volumes are Bader's, and are null where the program warned of unstable basins at or beside the guest, and for Be, whose charges proved erratic. Moments are Hirshfeld's, and in a host that is otherwise no magnet a small one on the cell alone may be an artefact. atoms_near lists those within 3.6 Å of the guest, by their x, y and z from it in Å. band is at the one k-point, and gives each image's distance of the guest from its start in Å, and its energy in eV. Of the other bands, an unfinished one was usually stopped as too high, so its top is no saddle, and one to no well ends under 0.05 eV below its top. band's_warnings are the program's own codes. estimated_change_at_a_relaxed_volume_eV comes from the pressures and the bulk modulus, and isn't included in any value.", "lab_check": "This missed its check. It rests on three loose measurements of Cu's activation energy, with a mark of 25% on average. The last probably includes the energy of solution, and our mean top over the element is 58% under it. We found no value that we could use for amorphous Ta–N, Ta–Si–N, Ti–Si–N, W–N or a carbide. In 32 scored cases in metallic glasses the same barrier was on average 53% off, and too low in all. So these single hops' barriers and rates shouldn't be taken for those of long-range diffusion. No solution energy was checked.", "known_errors": "Sites differ, so in nitrides and carbides a case's mean solution energy has a standard error of about 0.24 eV (34% of its typical size), and its mean barrier one of 0.23 eV (18%). In other hosts those are 0.16 eV (26%) and 0.18 eV (16%). A missed path leaves a barrier too high, and a missed site leaves a solution energy too high and usually its barrier too low. A settling of the glass that no run exposed counts as binding, and leaves a solution energy too low. The later rounds of the search lowered the first round's top by over 0.1 eV in 161 of 791 voids. In 5% of hops the motion across the top is chiefly the host's, so the barrier of the guest's own step may differ. In 15 cases, a search twice as hard from another seed moved 90 solution energies by a mean of 0.24 eV (31% of their mean size): 22 down and 14 up by over 0.1 eV, and at worst by 2.0. It moved 88 barriers by a mean of 0.29 eV (22% of their mean size): 22 down and 24 up by over 0.1 eV, and at worst by 2.5. It moved those 15 cases' mean barriers by a mean of 0.16 eV (12% of their mean size). Going from the one k-point to the mesh moved 1309 barriers of voids and vacancies by a mean of 0.05 eV (5% of their mean size), and a 3×3×3 mesh then moved 16 voids' barriers by a mean of 0.02 eV (1% of their mean size). VASP's r²SCAN, on the same structures, differed from 23 barriers by a mean of 0.005 eV (0.5% of their mean size). The test of a top's order left 13 voids' barriers unchanged, 12 of them in metallic glasses. Three more, in trial cells of nitrides, gave no comparison, as the repeat found a lower start. No larger cell was tried.", "note": "These cells have only 0.4 to 0.9 N beside each Si, against 2.2 to 3.2 in our W–Si–N glasses with more N. So fast a quench may leave too few Si–N bonds, and the effect on these values is untested.", "the_host": {"cells": "3 periodic cells with no surface, chosen from four or five for a low energy and no strong Bragg peak, though so small a cell can be partly ordered or demixed. Learned potentials quenched them from the melt (NEP89, under 1 GPa, at about 8 and 30 K/ps; PET-MAD-S 1.6 at about 200 K/ps), with springs to keep hot anions from pairing. The learned PET-MAD-S 1.6 annealed each briefly and kept whichever of 340 or more local disturbances, swaps of unlike atoms among them, lowered it, and r²SCAN relaxed it to about zero stress. Such a glass can still settle further, and a deposited film can be more porous, less pure or crystalline.", "atoms_in_a_cell": {"N": 33, "Si": 22, "W": 55}, "in_r²SCAN_without_spin": {"density_g_cm3": 13.04, "one_cell's_rough_bulk_modulus_GPa": 250, "states_at_the_Fermi_level_per_eV_and_atom": 0.35, "mean_Bader_charges_e": {"N": -1.6, "Si": 0.22, "W": 0.87}}}, "over_the_voids": {"solution_energy_eV": {"count": 6, "r²SCAN's_range": [-1.01], "r²SCAN's_standard_error": 0.29, "methods'_agreement_beyond_0.05_eV": {"on_each_member's_sign": {"agree": 6, "disagree": 0}, "on_each_pair's_order": {"agree": 14, "disagree": 0, "too_close_to_tell": 1}}}, "barrier_eV": {"count": 6, "methods'_agreement_beyond_0.05_eV": {"on_each_member's_sign": {"agree": 6, "disagree": 0}, "on_each_pair's_order": {"agree": 11, "disagree": 1, "too_close_to_tell": 3}}}, "top_over_the_element_eV": {"count": 6, "r²SCAN's_standard_error": 0.22, "methods'_agreement_beyond_0.05_eV": {"on_each_member's_sign": {"agree": 6, "disagree": 0}, "on_each_pair's_order": {"agree": 15, "disagree": 0}}}}, "voids": [{"cell": 1, "solution_energy_eV": {"r²SCAN": -0.48, "PBEsol": -0.52, "RPBE": -0.42}, "barrier_eV": {"r²SCAN": 1.71, "PBEsol": 1.79, "RPBE": 1.48}, "top_over_the_element_eV": {"r²SCAN": 1.23, "PBEsol": 1.27, "RPBE": 1.07}, "end_over_start_eV": {"r²SCAN": 1.23, "PBEsol": 1.31, "RPBE": 1.16}, "log10_of_the_hop's_rate_per_s": {"100 °C": {"r²SCAN": -10.2, "PBEsol": -11.3, "RPBE": -7.1, "spread": 4.2}, "400 °C": {"r²SCAN": 0.4, "PBEsol": -0.3, "RPBE": 2.1, "spread": 2.4}}, "in_r²SCAN": {"start's_distance_from_the_void_Å": 0.3, "at_the_start": {"neighbours": {"Si": {"count": 3, "shortest_Å": 2.35, "mean_Å": 2.47}, "W": {"count": 8, "shortest_Å": 2.51, "mean_Å": 2.93}}, "charge_e": -0.85, "volume_Å³": 16.1, "moment_μB": 0.0}, "host_atoms_displaced_over_1_Å_at_the_start": {}, "rise_in_the_cell's_pressure_on_insertion_GPa": 2.11, "estimated_change_at_a_relaxed_volume_eV": {"solution_energy": -0.07, "barrier": -0.15}, "at_the_top": {"neighbours": {"Si": {"count": 4, "shortest_Å": 2.24, "mean_Å": 2.53}, "W": {"count": 5, "shortest_Å": 2.54, "mean_Å": 2.66}}, "charge_e": -1.36, "volume_Å³": 17.9, "moment_μB": 0.0}, "moving_most_across_the_top": "the guest", "at_the_end": {"neighbours": {"Si": {"count": 3, "shortest_Å": 2.3, "mean_Å": 2.35}, "W": {"count": 6, "shortest_Å": 2.64, "mean_Å": 2.81}}, "charge_e": -1.23, "volume_Å³": 17.7, "moment_μB": 0.0}, "jump_Å": 2.44, "neighbours_left_behind": 7, "other_atoms_that_moved_over_1_Å": ["W 2.0", "Si 1.0"], "band": [[0.0, 0.0], [0.7, 0.8], [1.3, 0.75], [1.6, 0.99], [1.9, 1.57], [2.3, 1.41], [2.4, 1.42], [2.4, 1.51], [2.4, 1.2], [2.4, 1.24], [2.4, 1.36]], "band's_warnings": ["neb_end_point"], "other_bands'_tops_eV": ["1.96 (unfinished)", "1.98 (unfinished)", "3.30 (unfinished)", "1.85 (unfinished)"], "moved_with_spin": false, "rise_in_the_cell's_pressure_from_start_to_top_GPa": 1.56}}, {"cell": 1, "barrier_eV": {"PBEsol": 1.17, "RPBE": 0.95}, "end_over_start_eV": {"PBEsol": 0.53, "RPBE": 0.38}, "log10_of_the_hop's_rate_per_s": {"100 °C": {"r²SCAN": -1.9, "PBEsol": -3.0, "RPBE": 0.0, "spread": 3.0}, "400 °C": {"r²SCAN": 5.0, "PBEsol": 4.4, "RPBE": 6.0, "spread": 1.6}}, "in_r²SCAN": {"start's_distance_from_the_void_Å": 1.6, "at_the_start": {"neighbours": {"N": {"count": 2, "shortest_Å": 2.04, "mean_Å": 2.06}, "Si": {"count": 3, "shortest_Å": 2.47, "mean_Å": 2.59}, "W": {"count": 4, "shortest_Å": 2.68, "mean_Å": 2.76}}, "charge_e": -0.18, "volume_Å³": 16.4, "moment_μB": 0.0}, "host_atoms_displaced_over_1_Å_at_the_start": {"Si": 2}, "rise_in_the_cell's_pressure_on_insertion_GPa": 2.63, "estimated_change_at_a_relaxed_volume_eV": {"solution_energy": -0.11, "barrier": -0.05}, "at_the_top": {"neighbours": {"N": {"count": 1, "shortest_Å": 2.09, "mean_Å": 2.09}, "Si": {"count": 2, "shortest_Å": 2.31, "mean_Å": 2.4}, "W": {"count": 6, "shortest_Å": 2.6, "mean_Å": 2.92}}, "charge_e": -0.47, "volume_Å³": 17.0, "moment_μB": 0.0}, "moving_most_across_the_top": "W, 5.8 Å from the guest", "at_the_end": {"neighbours": {"Si": {"count": 4, "shortest_Å": 2.3, "mean_Å": 2.44}, "W": {"count": 5, "shortest_Å": 2.46, "mean_Å": 2.86}}, "charge_e": -1.1, "volume_Å³": 18.2, "moment_μB": 0.0}, "jump_Å": 2.6, "neighbours_left_behind": 6, "other_atoms_that_moved_over_1_Å": ["W 1.4", "W 1.3"], "band": [[0.0, 0.0], [0.6, 0.47], [1.4, 0.6], [1.5, 1.14], [1.8, 1.03], [2.1, 1.0], [2.2, 1.09], [2.6, 0.82], [2.6, 0.61]], "other_bands'_tops_eV": ["1.30", "1.33", "1.33 (unfinished)", "1.77 (unfinished)"], "moved_with_spin": false, "rise_in_the_cell's_pressure_from_start_to_top_GPa": 0.49}}, {"cell": 2, "solution_energy_eV": {"r²SCAN": -1.01, "PBEsol": -1.17, "RPBE": -0.89}, "end_over_start_eV": {"PBEsol": 0.79, "RPBE": 0.61}, "log10_of_the_hop's_rate_per_s": {"100 °C": {"r²SCAN": -12.5, "PBEsol": -11.4, "RPBE": -10.5, "spread": 2.0}, "400 °C": {"r²SCAN": -0.9, "PBEsol": -0.3, "RPBE": 0.2, "spread": 1.1}}, "in_r²SCAN": {"start's_distance_from_the_void_Å": 1.0, "at_the_start": {"neighbours": {"Si": {"count": 3, "shortest_Å": 2.31, "mean_Å": 2.45}, "W": {"count": 9, "shortest_Å": 2.67, "mean_Å": 3.08}}, "charge_e": -0.85, "volume_Å³": 17.9, "moment_μB": 0.0}, "host_atoms_displaced_over_1_Å_at_the_start": {}, "rise_in_the_cell's_pressure_on_insertion_GPa": 0.5, "estimated_change_at_a_relaxed_volume_eV": {"solution_energy": -0.01, "barrier": -0.02}, "at_the_top": {"neighbours": {"N": {"count": 2, "shortest_Å": 2.08, "mean_Å": 2.31}, "Si": {"count": 2, "shortest_Å": 2.3, "mean_Å": 2.31}, "W": {"count": 6, "shortest_Å": 2.52, "mean_Å": 2.8}}, "charge_e": -0.82, "volume_Å³": 16.4, "moment_μB": 0.0}, "moving_most_across_the_top": "the guest", "at_the_end": {"neighbours": {"Si": {"count": 3, "shortest_Å": 2.24, "mean_Å": 2.32}, "W": {"count": 7, "shortest_Å": 2.66, "mean_Å": 2.89}}, "charge_e": -1.28, "volume_Å³": 18.1, "moment_μB": 0.0}, "jump_Å": 4.25, "neighbours_left_behind": 10, "other_atoms_that_moved_over_1_Å": ["Si 1.7"], "band": [[0.0, 0.0], [0.5, 0.27], [1.0, 0.74], [1.6, 0.37], [1.9, 0.3], [2.1, 0.8], [2.7, 1.72], [3.1, 1.9], [3.6, 1.51], [4.1, 0.88], [4.2, 0.58]], "other_bands'_tops_eV": ["1.90", "1.96", "1.96", "1.96", "1.72 (to no well)"], "moved_with_spin": false, "rise_in_the_cell's_pressure_from_start_to_top_GPa": 0.52}}, {"cell": 2, "solution_energy_eV": {"PBEsol": 0.85, "RPBE": 0.84}, "log10_of_the_hop's_rate_per_s": {"100 °C": {"r²SCAN": -7.7, "PBEsol": -10.0, "RPBE": -5.4, "spread": 4.6}, "400 °C": {"r²SCAN": 1.7, "PBEsol": 0.5, "RPBE": 3.0, "spread": 2.5}}, "in_r²SCAN": {"start's_distance_from_the_void_Å": 0.4, "at_the_start": {"neighbours": {"N": {"count": 1, "shortest_Å": 2.13, "mean_Å": 2.13}, "Si": {"count": 1, "shortest_Å": 2.37, "mean_Å": 2.37}, "W": {"count": 8, "shortest_Å": 2.51, "mean_Å": 2.94}}, "charge_e": -0.32, "volume_Å³": 15.8, "moment_μB": 0.0}, "host_atoms_displaced_over_1_Å_at_the_start": {"N": 1}, "rise_in_the_cell's_pressure_on_insertion_GPa": 2.48, "estimated_change_at_a_relaxed_volume_eV": {"solution_energy": -0.12, "barrier": -0.19}, "at_the_top": {"neighbours": {"N": {"count": 1, "shortest_Å": 2.31, "mean_Å": 2.31}, "Si": {"count": 2, "shortest_Å": 2.35, "mean_Å": 2.47}, "W": {"count": 6, "shortest_Å": 2.53, "mean_Å": 2.88}}, "charge_e": -0.59, "volume_Å³": 18.6, "moment_μB": 0.0}, "moving_most_across_the_top": "the guest", "at_the_end": {"neighbours": {"Si": {"count": 2, "shortest_Å": 2.33, "mean_Å": 2.35}, "W": {"count": 7, "shortest_Å": 2.51, "mean_Å": 2.83}}, "charge_e": -1.19, "volume_Å³": 19.8, "moment_μB": 0.0}, "jump_Å": 4.08, "neighbours_left_behind": 8, "other_atoms_that_moved_over_1_Å": ["W 1.7", "Si 1.4", "Si 1.2"], "band": [[0.0, 0.0], [0.4, 0.83], [1.1, 1.35], [1.9, 1.04], [2.1, 1.22], [2.6, 1.56], [2.7, 1.51], [2.8, 1.45], [3.7, 1.17], [4.0, 1.07], [4.1, 0.81]], "other_bands'_tops_eV": ["1.63", "1.68", "1.83 (unfinished)", "2.34 (unfinished)", "2.43 (unfinished)", "2.44 (unfinished)"], "moved_with_spin": false, "rise_in_the_cell's_pressure_from_start_to_top_GPa": 1.57}}, {"cell": 3, "took_the_site_of_a_host_atom": "Si", "solution_energy_eV": {"r²SCAN": -0.29, "PBEsol": -0.3, "RPBE": -0.33}, "barrier_eV": {"r²SCAN": 1.62, "PBEsol": 1.76, "RPBE": 1.61}, "top_over_the_element_eV": {"r²SCAN": 1.33, "PBEsol": 1.47, "RPBE": 1.27}, "end_over_start_eV": {"r²SCAN": 0.1, "PBEsol": 0.05, "RPBE": 0.16}, "log10_of_the_hop's_rate_per_s": {"100 °C": {"r²SCAN": -9.1, "PBEsol": -10.9, "RPBE": -8.8, "spread": 2.1}, "400 °C": {"r²SCAN": 1.0, "PBEsol": -0.1, "RPBE": 1.1, "spread": 1.2}}, "in_r²SCAN": {"start's_distance_from_the_void_Å": 2.0, "at_the_start": {"neighbours": {"Si": {"count": 2, "shortest_Å": 2.43, "mean_Å": 2.6}, "W": {"count": 9, "shortest_Å": 2.63, "mean_Å": 2.96}}, "charge_e": -0.82, "volume_Å³": 17.8, "moment_μB": 0.0}, "host_atoms_displaced_over_1_Å_at_the_start": {"N": 5, "Si": 1}, "rise_in_the_cell's_pressure_on_insertion_GPa": 2.35, "estimated_change_at_a_relaxed_volume_eV": {"solution_energy": -0.12, "barrier": -0.13}, "at_the_top": {"neighbours": {"N": {"count": 1, "shortest_Å": 1.95, "mean_Å": 1.95}, "Si": {"count": 2, "shortest_Å": 2.19, "mean_Å": 2.54}, "W": {"count": 6, "shortest_Å": 2.42, "mean_Å": 2.98}}, "charge_e": -0.65, "volume_Å³": 18.8, "moment_μB": 0.0}, "moving_most_across_the_top": "the guest", "at_the_end": {"neighbours": {"N": {"count": 2, "shortest_Å": 2.06, "mean_Å": 2.31}, "Si": {"count": 2, "shortest_Å": 2.34, "mean_Å": 2.5}, "W": {"count": 7, "shortest_Å": 2.66, "mean_Å": 3.04}}, "charge_e": -0.45, "volume_Å³": 17.0, "moment_μB": 0.0}, "jump_Å": 2.18, "neighbours_left_behind": 6, "other_atoms_that_moved_over_1_Å": ["Si 2.6"], "band": [[0.0, 0.0], [0.5, 0.48], [1.1, 0.67], [1.1, 1.17], [1.3, 1.15], [1.6, 1.12], [1.8, 1.08], [1.7, 0.83], [1.6, 1.57], [1.8, 0.47], [2.2, 0.05]], "other_bands'_tops_eV": ["1.57", "2.52 (unfinished)", "2.56 (unfinished)", "2.90 (unfinished)"], "moved_with_spin": false, "rise_in_the_cell's_pressure_from_start_to_top_GPa": 1.2}}, {"cell": 3, "solution_energy_eV": {"r²SCAN": -0.33, "PBEsol": -0.28, "RPBE": -0.25}, "barrier_eV": {"PBEsol": 1.13, "RPBE": 1.21}, "top_over_the_element_eV": {"r²SCAN": 1.11, "PBEsol": 0.85, "RPBE": 0.96}, "end_over_start_eV": {"r²SCAN": 1.0, "PBEsol": 0.72}, "log10_of_the_hop's_rate_per_s": {"100 °C": {"r²SCAN": -6.5, "PBEsol": -2.4, "RPBE": -3.4, "spread": 4.1}, "400 °C": {"r²SCAN": 2.4, "PBEsol": 4.7, "RPBE": 4.1, "spread": 2.3}}, "host_settled_by_eV": {"r²SCAN": 0.15}, "in_r²SCAN": {"start's_distance_from_the_void_Å": 0.4, "at_the_start": {"neighbours": {"N": {"count": 1, "shortest_Å": 2.07, "mean_Å": 2.07}, "Si": {"count": 2, "shortest_Å": 2.34, "mean_Å": 2.36}, "W": {"count": 7, "shortest_Å": 2.53, "mean_Å": 2.73}}, "charge_e": -0.93, "volume_Å³": 15.9, "moment_μB": 0.0}, "host_atoms_displaced_over_1_Å_at_the_start": {"N": 1}, "rise_in_the_cell's_pressure_on_insertion_GPa": 2.82, "estimated_change_at_a_relaxed_volume_eV": {"solution_energy": -0.12, "barrier": 0.06}, "at_the_top": {"neighbours": {"N": {"count": 1, "shortest_Å": 2.24, "mean_Å": 2.24}, "Si": {"count": 1, "shortest_Å": 2.19, "mean_Å": 2.19}, "W": {"count": 9, "shortest_Å": 2.53, "mean_Å": 2.84}}, "charge_e": -0.95, "volume_Å³": 15.9, "moment_μB": 0.0}, "moving_most_across_the_top": "the guest", "at_the_end": {"neighbours": {"N": {"count": 1, "shortest_Å": 2.02, "mean_Å": 2.02}, "Si": {"count": 1, "shortest_Å": 2.52, "mean_Å": 2.52}, "W": {"count": 8, "shortest_Å": 2.53, "mean_Å": 2.84}}, "charge_e": -0.57, "volume_Å³": 16.2, "moment_μB": 0.0}, "jump_Å": 2.68, "neighbours_left_behind": 6, "other_atoms_that_moved_over_1_Å": ["W 2.6"], "band": [[0.0, 0.0], [0.2, 0.56], [0.5, 1.25], [0.9, 1.48], [1.5, 1.22], [1.6, 0.85], [1.6, 0.68], [1.9, 0.54], [2.1, 0.67], [2.5, 1.06], [2.7, 0.92]], "band's_warnings": ["neb_end_point"], "other_bands'_tops_eV": ["1.48", "2.25 (unfinished)", "2.25 (unfinished)", "2.29 (unfinished)", "2.51 (unfinished)", "3.13 (unfinished)"], "moved_with_spin": false, "rise_in_the_cell's_pressure_from_start_to_top_GPa": -0.83}}], "run_times": ["a search for paths on the learned potential PET-MAD-S 1.6 (111 atoms): 3,362 s on 16 vCPUs (AMD EPYC).", "r²SCAN relaxations and elastic bands in our DFT code, for a guest in a void, 6 runs (111 atoms): 1,584 to 1,978 s each on 16 vCPUs (AMD EPYC, Intel Xeon).", "searches for saddles and their ends with a learned potential, and not DFT, 10 runs (111 atoms): 40 to 178 s each on one shared H100.", "r²SCAN relaxations and elastic bands in our DFT code, for a guest in a void, 11 runs (111 atoms): 52 to 135 s each on one H200.", "searches for lower electronic states, and single points in r²SCAN, PBEsol and RPBE, in our DFT code, 7 runs (110 to 111 atoms): 29 to 106 s each on one H200.", "a search for paths on the learned potential PET-MAD-S 1.6, 5 runs (111 atoms): 1,562 to 3,423 s each on 4 vCPUs (AMD EPYC).", "r²SCAN relaxations and elastic bands in our DFT code, for a guest in a void, 6 runs (111 atoms): 32 to 80 s each on one H100.", "searches for lower electronic states, and single points in r²SCAN, PBEsol and RPBE, in our DFT code, 3 runs (110 to 111 atoms): 36 to 110 s each on one H100.", "r²SCAN relaxation of an element's crystal in our DFT code (1 atoms): 9 s on 8 vCPUs (AMD EPYC).", "PBEsol relaxation of an element's crystal in our DFT code (1 atoms): 7 s on 8 vCPUs (AMD EPYC).", "RPBE relaxation of an element's crystal in our DFT code (1 atoms): 9 s on 8 vCPUs (AMD EPYC)."]}